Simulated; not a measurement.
{"formula": "HfCo6Al5", "space_group": "Cmmm", "property": "plasma frequency and Fermi velocity", "method": {"name": "r²SCAN", "program": "The DFT code and BoltzTraP2 26.3.1", "known_error": "In our tests on 28 metals, its plasma frequencies missed the measured ones by 13% in the median and were mostly too high, most of all in the magnets Fe and FeSn, at 1.7 and 2.6 times the measured."}, "notes": ["BoltzTraP2 interpolated the bands from 240 irreducible k-points. The sums over the Fermi surface are at 300 K, without spin–orbit coupling. The plasma frequency is Drude's, unscreened. All electrons are taken to have one mean free path λ, which isn't calculated. Correlations that make electrons heavier are left out.", "These are the figures of the magnetic order that is given, and can change much with that order.", "The remaining notes are on the crystal's structure and ground state.", "r²SCAN puts the magnetic metals Cr, Fe and Co too low in energy beside many of their compounds, so one that has been made can seem unstable, most of all where that element is among its competing phases.", "r²SCAN can give a metal moments that are too large, or that the real one lacks, and can choose the wrong order."], "structure": {"cell": {"a": 4.129, "b": 12.391, "c": 5.717}, "sites": [["Hf", "2a", 0, 0, 0], ["Co", "4l", 0, 0.5, 0.261], ["Co", "8n", 0, 0.1695, 0.2569], ["Al", "2d", 0, 0, 0.5], ["Al", "4i", 0, 0.3303, 0], ["Al", "4j", 0, 0.3343, 0.5]], "relaxed_in": "r²SCAN", "starting_structure": "a calculated one from the Alexandria database"}, "values": {"plasma_frequency_eV": 3.84, "rms_fermi_velocity_1e5_m_per_s": 5.31, "resistivity_times_mean_free_path_1e-16_ohm_m2": 18.1, "lowest_plasma_frequency_eV": 2.35, "highest_plasma_frequency_eV": 4.54, "resistivity_times_mean_free_path_along_best_axis_1e-16_ohm_m2": 12.9, "resistivity_times_mean_free_path_along_worst_axis_1e-16_ohm_m2": 47.7}, "ground_state": {"method": "r²SCAN", "program": "dft", "energy_above_hull_meV_per_atom": 42, "magnetic_order": "antiferromagnetic"}, "notes_on_the_results": {"notes": ["The plasma frequency is 4.54 eV along a, 4.25 along b and 2.35 along c, with a root mean square of 3.84. On their own k-mesh, these sums have 0.24 states per eV and atom at the Fermi level.", "The resistivity times λ is 12.9 × 10⁻¹⁶ Ω m² along a, 14.9 along b and 47.7 along c, with a harmonic mean of 18.1."]}, "run_times": {"this_property": ["r²SCAN single point with band energies, 3 runs (12 atoms, 576 k-points, spin-polarised): from 30 s (bands at 99 k-points) to 52 s (bands at 320 k-points) on 16 vCPUs (AMD EPYC), summing to 2.0 min.", "BoltzTraP2, band interpolation and Boltzmann transport, 2 runs (12 atoms, 10 bands): 7 s (99 irreducible k-points) and 8 s (240 irreducible k-points) on 4 vCPUs (AMD EPYC).", "Together these used 34 vCPU-minutes."]}}